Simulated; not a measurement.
{"formula": "Cs2NaCeCl6", "space_group": "Fm-3m", "property": "dielectric response", "method": {"name": "r²SCAN+U (U = 1 eV on Ce) finite displacements for the vibrations and the Born charges, by forces and Berry phases, and HSE06 perturbation theory for the electronic permittivity, at 0 K, in its magnetic order", "program": "dft", "known_error": "In our tests of this method on magnetic insulators in which HSE06 gave a value, most of them with a U, the electronic permittivity was typically 5% from the measured one (12 crystals, whose mean errors reached 10%), and the static one typically 7% (15, many measured at room temperature, whose mean errors reached 21%)."}, "notes": ["Perturbation theory here doesn't take r²SCAN with spin, so the electronic permittivity is HSE06's, on the same structure.", "The indices and the reflectance, at normal incidence, hold well below the gap and above the vibrations, and the polarisability is by Clausius and Mossotti's relation.", "Tensors have x along a and y in the plane of a and b, and a Born tensor is that of the atom at its site's listed position, with a row for each direction of the field.", "The listed frequencies are harmonic, at Γ and transverse, with each degenerate set given once, and a negative one is imaginary. Stability away from Γ wasn't calculated.", "The remaining notes are on the crystal's structure and ground state.", "In our tests on UO₂, CeO₂ and CeF₃, the gap in r²SCAN+U was about 1 to 3 eV too narrow (against the measured gaps in Chen and Kaltsoyannis, J. Phys. Chem. C 126, 11426, 2022; Lukens et al., Chemical Science, 2023; and Itoh et al., Journal of Luminescence, 2009).", "r²SCAN+U can choose the wrong magnetic order, or give one to a crystal that really has none."], "caution": "Some of these results are doubtful; see the notes after them.", "values": {"static_permittivity": null, "electronic_permittivity": 2.58, "ionic_permittivity": null, "refractive_index": 1.61, "principal_refractive_indices": [1.605, 1.605, 1.605], "birefringence": 0.0, "reflectance_below_the_gap": 0.054, "electronic_polarisability_Å3_per_formula_unit": 27.1, "static_permittivity_tensor": null, "electronic_permittivity_tensor": [[2.58, 0, 0], [0, 2.58, 0], [0, 0, 2.58]], "born_charges_e": [{"site": "Cs", "mean": 1.3}, {"site": "Na", "mean": 1.27}, {"site": "Ce", "mean": 3.46}, {"site": "Cl", "mean": -1.22, "tensor": [[-1.91, 0, 0], [0, -0.87, 0], [0, 0, -0.87]]}], "infrared_active_frequencies_cm-1": [41, 91, 178, 244], "permittivity_that_each_adds": null, "other_optical_frequencies_cm-1": [-25, 36, 62, 106, 218, 278], "highest_polar_longitudinal_frequency_cm-1": 282}, "structure": {"cell": {"a": 10.963}, "sites": [["Cs", "8c", 0.25, 0.25, 0.25], ["Na", "4a", 0, 0, 0], ["Ce", "4b", 0.5, 0.5, 0.5], ["Cl", "24e", 0.2497, 0, 0]], "relaxed_in": "r²SCAN+U (U = 1 eV on Ce)", "starting_structure": "a calculated one from the Materials Project"}, "ground_state": {"method": "r²SCAN+U", "program": "dft", "energy_above_hull_meV_per_atom": 0, "magnetic_order": "ferromagnetic", "kind_of_order_is_decided_in_this_method": false}, "notes_on_the_results": {"notes": ["The static permittivity is too unsure to count as a result. A vibration at Γ is imaginary, at 25i cm⁻¹, so in r²SCAN+U the crystal would distort, unless zero-point motion or heat holds it. The ions' response holds only at a minimum. Moving the atoms along the vibration at 25i cm⁻¹ would lower the space group to I4/m, R-3 or C2/m, or further, depending on how its components are combined. As calculated, the static permittivity would be 10.3.", "The lowest optical vibration's kinetic energy is 100% Cl, and the highest one's 100% Cl.", "The structure's symmetry forbids piezoelectricity.", "For comparison, the crystal was relaxed again and calculated wholly in PBEsol, with a U of 4 eV on Ce. Its volume there is 2.2% smaller. Its gap on the k-mesh is then 4.15 eV. That gives a mean electronic permittivity of 2.81 and no firm static one, with the lowest vibration at 37i cm⁻¹. That relaxation, and any run in PBEsol with phonons or Berry phases, count in this record's times, but not in its values.", "The remaining notes are on the crystal's structure and ground state.", "The magnetic order is undecided, since the lowest states are too close to rank with confidence. The spins lie 7.8 Å or more apart and hardly couple, so they would be paramagnetic at all but the lowest temperatures."]}, "run_times": {"this_property": ["r²SCAN+U finite-difference Γ-point phonons with their ground state (10 atoms, 4×4×4 k-mesh, spin-polarised): 3.2 min on 16 vCPUs (AMD EPYC).", "r²SCAN+U single point with Berry-phase polarisation, 7 runs (10 atoms, 4×4×4 k-mesh, spin-polarised): 39 to 85 s each on 4 vCPUs (AMD EPYC), summing to 6.7 min.", "HSE06 single point (10 atoms, 16 k-points, spin-polarised): 36 s on 16 vCPUs (AMD EPYC).", "HSE06 DFPT permittivity and Born charges with their ground state (10 atoms, 16 k-points, spin-polarised): 1.7 min on 32 vCPUs (AMD EPYC).", "PBEsol+U single point, 5 runs (10 atoms, spin-polarised): from 5 s (16 k-points, light settings) to 16 s (3×3×3 k-mesh) on 4 vCPUs (AMD EPYC), summing to 43 s.", "PBEsol+U search for the lowest filling of the orbitals, 2 runs (10 atoms, 2×2×2 k-mesh, spin-polarised, light settings): 5 to 6 s each on 4 vCPUs (AMD EPYC).", "PBEsol+U relaxation (10 atoms, 3×3×3 k-mesh, spin-polarised, 6 steps): 17 s on 4 vCPUs (AMD EPYC).", "PBEsol+U single point with band energies, 2 runs (10 atoms, 5×5×5 k-mesh, spin-polarised): 19 s (bands at 15 k-points) and 21 s (bands at 22 k-points) on 4 vCPUs (AMD EPYC).", "PBEsol+U DFPT Γ-point phonons, permittivity and Born charges with their ground state (10 atoms, 3×3×3 k-mesh, 4×4×4 k-mesh for the field's response in a reduced basis, 8×8×8 k-mesh for the sum of the electric susceptibility, spin-polarised): 2.0 min on 16 vCPUs (AMD EPYC).", "Together these used 3.0 vCPU-hours."]}}